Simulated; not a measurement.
{"formula": "TmPS", "space_group": "Pnma", "property": "band gap", "method": {"name": "HSE06, without phonons or spin–orbit coupling", "program": "our DFT code", "known_error": "In our tests on six semiconductors with 4f electrons in the core, HSE06's gap was narrower than the measured one, mostly an edge of absorption, by 0.35 eV on average and by up to 0.6."}, "notes": ["Real 4f levels can lie within the gap, and absorb light below it.", "Coordinates of k are in the reciprocal axes of the conventional cell.", "The remaining notes are on the crystal's structure and ground state.", "Tm is calculated as trivalent, with its 4f electrons held in the core, so their moment and levels are left out. Its PAW file is pslibrary's, regenerated with an added f projector that was set by agreement with VASP.", "Tm's empty 4f level may really lie below the conduction band, and narrow the gap."], "structure": {"cell": {"a": 5.278, "b": 5.251, "c": 16.497}, "sites": [["Tm", "4c", 0.0119, 0.25, 0.1462], ["Tm", "4c", 0.4856, 0.25, 0.8617], ["P", "8d", 0.2095, 0.5355, 0.9974], ["S", "4c", 0.0086, 0.25, 0.3154], ["S", "4c", 0.487, 0.25, 0.6889]], "relaxed_in": "r²SCAN", "starting_structure": "a calculated one from the Materials Project"}, "values": {"band_gap_eV": 0.56, "gap_type": "direct", "valence_top_at": "zone-boundary point k = (0.5, 0, 0)", "conduction_bottom_at": "zone-boundary point k = (0.5, 0, 0)", "least_direct_gap_eV": 0.56}, "ground_state": {"method": "r²SCAN", "program": "our DFT code", "energy_above_hull_meV_per_atom": 0, "band_gap_eV": 0.22, "magnetic_order_without_4f_moments": "none"}, "notes_on_the_results": {"notes": ["The valence bands are as high at the zone-boundary point k = (0.5, 0, 0.5), to within 0.01 eV."]}, "run_times": {"this_property": ["Our DFT code, HSE06 single point with band energies, 2 runs (24 atoms, 36 k-points): 3.3 min (bands at 3 k-points) and 3.9 min (bands at 4 k-points) on 32 vCPUs (AMD EPYC)."]}}